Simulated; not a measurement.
{"formula": "TaCo2B2", "space_group": "I4/mmm", "property": "electric field gradients and quadrupole couplings", "method": {"name": "r²SCAN", "program": "dft", "known_error": "In our tests on 74 crystals, 83 quadrupole couplings of various elements lay typically 10% from the measured ones, and within 25% four times in five, though small ones can be far off."}, "notes": ["The gradients are for atoms at rest. Vzz is the tensor's principal value of largest size. A coupling is the size of eQVzz/h, for the isotope's tabulated quadrupole moment Q (Stone, IAEA, INDC(NDS)-0833, 2021).", "Spin–orbit coupling is left out, which can move the gradients at and beside Ta. In our tests it moved some heavy elements' by next to nothing, and Bi's in Bi₂Se₃ by over half.", "The remaining notes are on the crystal's structure and ground state.", "r²SCAN puts the magnetic metals Cr, Fe and Co too low in energy beside many of their compounds, so one that has been made can seem unstable, most of all where that element is among its competing phases."], "caution": "Some of these results are doubtful; see the notes after them.", "values": {"sites": {"Ta": {"Vzz_1e21_V_per_m2": -20.9, "asymmetry": 0.0, "isotope": "181Ta", "quadrupole_coupling_size_MHz": 1600, "highest_NQR_line_MHz": 343}, "Co": {"Vzz_1e21_V_per_m2": 2.49, "asymmetry": 0.0, "isotope": "59Co", "quadrupole_coupling_size_MHz": 25.3, "highest_NQR_line_MHz": 5.43}, "B": {"Vzz_1e21_V_per_m2": -0.05, "asymmetry": 0.0, "Vzz_axis": "along c (towards a neighbouring B)", "isotope": "11B", "quadrupole_coupling_size_MHz": 0.044, "highest_NQR_line_MHz": 0.022}}}, "structure": {"cell": {"a": 3.354, "c": 8.42}, "sites": [["Ta", "2a", 0, 0, 0], ["Co", "4d", 0, 0.5, 0.25], ["B", "4e", 0, 0, 0.3911]], "relaxed_in": "r²SCAN", "starting_structure": "a calculated one, made by putting other elements into a structure from the Materials Project or the Crystallography Open Database and relaxing it with the learned potential PET-OMat"}, "ground_state": {"method": "r²SCAN", "program": "dft", "energy_above_hull_meV_per_atom": 4, "magnetic_order": "none"}, "notes_on_the_results": {"notes": ["By Löwdin's projections, B's p orbital along the axis of Vzz holds 0.92 electrons, and the two across it 0.96 each on average. These counts move charge from anions to cations, so they compare only between sites with like neighbours, and to about 0.03 electron. In our tests an imbalance of under 0.2 electron followed the gradient poorly.", "At Ta and Co, a coarser mesh of k-points may change the gradient by up to a quarter, or by 0.04 × 10²¹ V/m² where it is small."]}, "run_times": {"this_property": ["r²SCAN single point with electric field gradients, 2 runs (5 atoms): 13 s (4,000 k-points) and 29 s (9,000 k-points) on 4 vCPUs (AMD EPYC).", "r²SCAN single point (5 atoms, 1,944 k-points): 9 s on 4 vCPUs (AMD EPYC).", "Together these used 3.4 vCPU-minutes."]}}